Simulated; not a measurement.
{"material": "amorphous SiO₂/largely crystalline HfO₂ with an oxide layer of 75% Li and 25% Pb", "family": "dipole layers between amorphous silica and largely crystalline hafnia", "design": {"dopant": "Li", "codopant": "Pb", "share": 25}, "added_cations_1e14_per_cm2": {"Li": 5.44, "Pb": 1.81}, "method": "Learned potentials made this structure. NEP89 quenched the two films, and PET-MAD relaxed them, and then, with every mass set to 25 u, melted the middle of the stack at 5000 K, held it at 3200 K for 4.5 ps, cooled it to 1400 K in 9 ps and then to 100 K, and relaxed it. r²SCAN at 500 eV (PAW, Γ point, dipole correction) then relaxed it for up to 12 steps, towards 0.12 eV/Å. Atoms tagged 0 stayed where the potentials put them, and those tagged 2 moved as one body. The undoped stacks' and crystalline oxides' values were calculated beforehand in the DFT code, with the same PAW files. A threshold shift is the vacuum step of a blank, which is the same stack with a layer of HfO₂, less this stack's.", "check_against_measurements": "This method missed its check: for six elements, differences between mean shifts were 0.32 V off, where 0.25 was allowed and predicting no change gives 0.44. That supports a large change's direction, and not its size. The other quantities are unchecked. No measured shift was compared for Li. No measured shift was compared for Pb.", "limits": "There is no silicon channel, gate metal or fixed charge, and the layer was put at the interface by hand. The potentials have no explicit long-range electrostatics. PET-MAD's energies favour large dipoles more than r²SCAN's do, so it probably exaggerates differences between layers. The slab's free faces can set its gap. The melt's height is fixed by an assumed volume for each oxide, which the added thickness mostly repeats.", "note": "This is one small glass. Its step scatters from glass to glass by 0.6 to 1.2 V, depending on the layer, so only the mean of many is a prediction. A state's shares are as the DFT code divides it among the atoms, and another division would give other shares.", "zero_of_the_shifts": "The blank only adds HfO₂ to HfO₂, which should shift nothing, yet its vacuum step lies 0.26 ± 0.05 V from that of the stack with no layer, for an unknown cause. So the zero of these shifts is unsure by about that much, and those from the blank were mostly more negative than the measured ones.", "threshold_shift_of_all_cells_V": {"mean": -0.996, "standard_error": 0.079, "cells": 126, "mean_from_the_stack_with_no_layer": -0.726}, "r2SCAN": {"vacuum_step_hafnia_less_silica_eV": -1.314, "slab_gap_eV": 3.121, "highest_filled_state_shares": {"O": 0.93, "Si": 0.04, "Hf": 0.0, "Li": 0.03, "Pb": 0.0}, "lowest_empty_state_shares": {"O": 0.4, "Si": 0.0, "Hf": 0.53, "Li": 0.01, "Pb": 0.06}, "threshold_shift_V": -0.294, "largest_force_left_eV_per_angstrom": 0.113, "dopants": {"Li": {"effective_coordination_number": 3.11, "oxygen_bond_angstrom": 1.946, "share_of_its_oxygens_on_Si": 0.73, "share_of_its_oxygens_on_Hf": 0.47}, "Pb": {"effective_coordination_number": 4.08, "oxygen_bond_angstrom": 2.447, "share_of_its_oxygens_on_Si": 0.4, "share_of_its_oxygens_on_Hf": 0.8}}, "Si_O_Si_bridges": 40, "oxygens_on_one_Si": 16, "O_O_bonds": 0}, "structure_from_the_learned_potentials": {"cell_angstrom": [10.5, 10.5, 28.0], "elements": "O O O Si O Si O Si O O O Si Si O Si O Si O O Si O O O Si Si O O O Si Si O Si O Si O Si O Si O Si O O Si O Si O O O O Si O O O O O O O O O O Si O Si O Si O O O O O Si O Hf Hf O Hf O O O O O O Hf O Hf Hf O Hf O Hf O O O O O Hf Hf Hf O O Hf O Hf O O O O Hf Hf O O O Hf O O O Hf O O Hf O O O Hf O O O O O O Hf O Hf O O O Hf O O Hf O O Hf O Li O Li Li Li O O Pb Pb O Li O Li", "tags": "1110100110100011111010010000001110010101011001001011010100111100100011102221121221221211112211121112121211212121221211222122212121112122121212211111111111111", "positions_angstrom": [[2.352, 5.465, 9.768], [4.563, 10.051, 12.467], [4.53, 0.361, 9.868], [3.048, 6.274, 8.493], [5.836, 6.024, 9.978], [3.704, 4.766, 6.028], [3.866, 1.414, 7.538], [1.891, 8.416, 12.008], [3.184, 7.498, 12.359], [5.513, 8.206, 5.413], [6.549, 4.578, 11.952], [8.765, 9.824, 6.346], [5.03, 0.634, 8.355], [2.208, 0.648, 5.59], [2.568, 5.926, 15.257], [5.45, 7.109, 14.287], [5.676, 7.351, 9.033], [6.532, 4.471, 14.615], [8.543, 1.633, 9.868], [8.962, 6.721, 6.537], [4.051, 5.216, 15.304], [8.94, 5.704, 7.817], [10.147, 10.12, 5.502], [1.024, 4.52, 10.15], [7.987, 1.631, 8.333], [7.657, 6.452, 5.567], [0.04, 3.918, 8.974], [5.44, 9.821, 7.464], [5.764, 9.775, 5.857], [8.961, 4.293, 8.614], [1.994, 9.0, 10.498], [5.625, 5.718, 15.118], [0.936, 0.607, 9.547], [3.611, 1.467, 5.938], [2.461, 5.691, 5.425], [7.156, 5.522, 10.819], [8.666, 0.412, 7.536], [7.683, 10.286, 13.442], [1.766, 6.825, 7.672], [0.908, 9.451, 9.219], [6.324, 6.992, 7.611], [8.117, 4.563, 9.951], [4.246, 0.749, 11.44], [6.371, 1.542, 8.406], [6.106, 6.777, 6.005], [7.939, 1.044, 12.38], [8.414, 3.063, 7.684], [5.112, 5.533, 5.602], [10.331, 8.342, 9.411], [1.471, 6.856, 6.063], [6.387, 8.531, 9.918], [7.986, 6.938, 11.198], [4.819, 0.511, 5.262], [0.287, 5.21, 11.378], [8.879, 8.308, 6.942], [4.993, 2.145, 11.832], [3.632, 4.993, 7.649], [3.628, 3.132, 5.616], [7.041, 9.01, 12.603], [1.619, 3.077, 10.743], [7.513, 8.532, 11.114], [6.654, 0.46, 14.449], [1.202, 9.896, 6.008], [1.726, 8.403, 5.528], [8.954, 0.732, 11.131], [1.096, 9.805, 7.612], [4.09, 7.516, 8.692], [7.354, 10.024, 5.529], [10.413, 1.176, 11.719], [2.618, 1.014, 11.634], [1.28, 1.47, 10.838], [10.402, 6.494, 5.795], [4.034, 9.415, 22.304], [9.291, 9.41, 22.317], [5.181, 0.662, 22.738], [2.667, 2.421, 18.493], [1.496, 4.04, 19.095], [0.255, 2.41, 20.92], [0.443, 7.806, 12.525], [5.506, 5.914, 20.919], [5.177, 4.164, 22.734], [4.124, 3.938, 18.509], [4.03, 5.911, 22.304], [8.037, 2.41, 20.734], [5.69, 0.523, 16.152], [1.372, 0.662, 21.202], [9.604, 2.476, 16.28], [7.87, 9.532, 18.578], [1.406, 0.862, 18.88], [10.226, 6.742, 17.348], [0.258, 9.412, 20.921], [8.032, 5.913, 20.733], [4.3, 1.357, 17.698], [1.656, 5.176, 14.15], [4.208, 6.787, 18.125], [1.367, 7.66, 21.198], [5.818, 2.508, 18.529], [0.291, 8.85, 14.424], [6.748, 7.749, 19.115], [2.741, 0.666, 22.677], [4.132, 8.583, 13.799], [10.434, 7.656, 22.732], [2.659, 5.637, 18.584], [5.176, 7.662, 22.735], [9.035, 5.171, 17.262], [6.627, 0.777, 19.157], [7.995, 0.662, 22.695], [6.012, 6.077, 18.465], [4.031, 2.411, 22.306], [4.18, 9.885, 15.442], [2.78, 5.908, 20.715], [10.364, 7.254, 15.448], [1.368, 4.16, 21.199], [2.786, 9.423, 20.717], [0.893, 9.959, 16.042], [5.512, 9.415, 20.925], [8.099, 4.0, 15.94], [6.699, 4.238, 19.086], [2.737, 4.163, 22.673], [9.289, 2.407, 22.316], [0.252, 5.909, 20.916], [1.768, 5.435, 16.648], [7.992, 7.662, 22.69], [6.622, 4.162, 21.216], [10.434, 4.159, 22.734], [9.456, 4.405, 14.573], [2.784, 2.41, 20.716], [8.649, 9.662, 10.809], [2.738, 7.664, 22.667], [1.655, 2.437, 16.777], [0.198, 0.948, 17.161], [9.215, 8.252, 17.916], [9.286, 5.908, 22.315], [9.204, 0.556, 18.355], [7.991, 4.161, 22.69], [8.041, 9.42, 20.734], [0.67, 3.596, 15.307], [10.438, 0.659, 22.737], [1.31, 7.142, 18.692], [6.626, 0.663, 21.219], [6.669, 9.664, 16.998], [5.511, 2.412, 20.926], [6.621, 7.663, 21.216], [1.232, 2.481, 13.92], [0.048, 5.94, 13.209], [6.668, 2.439, 16.734], [1.071, 3.82, 12.595], [9.279, 2.131, 19.431], [6.806, 2.659, 12.389], [2.722, 7.553, 15.216], [6.42, 5.906, 16.561], [2.971, 9.021, 17.268], [4.357, 4.291, 12.047], [2.005, 9.499, 13.333], [10.129, 7.09, 10.762], [9.098, 9.805, 14.063], [2.085, 0.914, 13.521]]}, "structure_after_r2SCAN": {"cell_angstrom": [10.5, 10.5, 28.0], "elements": "O O O Si O Si O Si O O O Si Si O Si O Si O O Si O O O Si Si O O O Si Si O Si O Si O Si O Si O Si O O Si O Si O O O O Si O O O O O O O O O O Si O Si O Si O O O O O Si O Hf Hf O Hf O O O O O O Hf O Hf Hf O Hf O Hf O O O O O Hf Hf Hf O O Hf O Hf O O O O Hf Hf O O O Hf O O O Hf O O Hf O O O Hf O O O O O O Hf O Hf O O O Hf O O Hf O O Hf O Li O Li Li Li O O Pb Pb O Li O Li", "tags": "1110100110100011111010010000001110010101011001001011010100111100100011102221121221221211112211121112121211212121221211222122212121112122121212211111111111111", "positions_angstrom": [[2.336, 5.475, 9.752], [4.427, 10.034, 12.416], [4.501, 0.375, 9.858], [3.048, 6.274, 8.493], [5.832, 6.01, 9.962], [3.704, 4.766, 6.028], [3.866, 1.414, 7.538], [1.628, 8.498, 11.964], [2.882, 7.554, 12.36], [5.513, 8.206, 5.413], [6.618, 4.534, 11.931], [8.765, 9.824, 6.346], [5.03, 0.634, 8.355], [2.208, 0.648, 5.59], [1.981, 6.088, 15.196], [5.02, 7.253, 14.363], [5.667, 7.338, 9.03], [5.786, 4.542, 14.449], [8.491, 1.631, 9.895], [8.962, 6.721, 6.537], [3.47, 5.419, 15.326], [8.94, 5.704, 7.817], [10.147, 10.12, 5.502], [0.996, 4.577, 10.134], [7.987, 1.631, 8.333], [7.657, 6.452, 5.567], [0.04, 3.918, 8.974], [5.44, 9.821, 7.464], [5.764, 9.775, 5.857], [8.961, 4.293, 8.614], [1.861, 9.09, 10.473], [5.048, 5.832, 15.122], [0.89, 0.719, 9.491], [3.611, 1.467, 5.938], [2.461, 5.691, 5.425], [7.142, 5.516, 10.799], [8.666, 0.412, 7.536], [7.498, 10.31, 13.434], [1.766, 6.825, 7.672], [0.82, 9.543, 9.2], [6.324, 6.992, 7.611], [8.098, 4.55, 9.932], [4.178, 0.774, 11.421], [6.371, 1.542, 8.406], [6.106, 6.777, 6.005], [7.843, 1.041, 12.36], [8.414, 3.063, 7.684], [5.112, 5.533, 5.602], [10.21, 8.463, 9.36], [1.471, 6.856, 6.063], [6.354, 8.53, 9.906], [7.945, 6.938, 11.201], [4.819, 0.511, 5.262], [0.192, 5.34, 11.269], [8.879, 8.308, 6.942], [5.015, 2.104, 11.832], [3.632, 4.993, 7.649], [3.628, 3.132, 5.616], [6.928, 9.004, 12.592], [1.506, 3.148, 10.814], [7.445, 8.527, 11.125], [6.402, 0.435, 14.412], [1.202, 9.896, 6.008], [1.726, 8.403, 5.528], [8.901, 0.701, 11.151], [1.096, 9.805, 7.612], [4.09, 7.516, 8.692], [7.354, 10.024, 5.529], [10.375, 1.111, 11.708], [2.564, 1.099, 11.614], [1.214, 1.535, 10.822], [10.402, 6.494, 5.795], [3.385, 9.501, 22.166], [8.642, 9.496, 22.179], [4.532, 0.748, 22.6], [2.045, 2.534, 18.374], [0.876, 4.155, 18.967], [-0.395, 2.496, 20.782], [0.168, 7.915, 12.455], [4.857, 6.0, 20.782], [4.528, 4.251, 22.596], [3.509, 4.056, 18.398], [3.381, 5.998, 22.166], [7.388, 2.496, 20.596], [5.251, 0.62, 15.984], [0.723, 0.748, 21.064], [8.994, 2.519, 16.106], [7.266, 9.578, 18.449], [0.798, 0.949, 18.745], [9.665, 6.803, 17.243], [-0.392, 9.498, 20.783], [7.383, 6.0, 20.595], [3.676, 1.463, 17.57], [1.123, 5.303, 14.078], [3.615, 6.875, 17.974], [0.718, 7.747, 21.06], [5.192, 2.581, 18.384], [0.067, 8.853, 14.408], [6.106, 7.821, 18.988], [2.092, 0.753, 22.539], [3.758, 8.717, 13.758], [9.785, 7.742, 22.594], [2.059, 5.749, 18.477], [4.527, 7.748, 22.597], [8.564, 5.164, 17.099], [6.008, 0.858, 19.01], [7.346, 0.748, 22.557], [5.383, 6.13, 18.387], [3.382, 2.498, 22.168], [3.678, 10.091, 15.318], [2.13, 5.994, 20.577], [9.864, 7.319, 15.369], [0.719, 4.246, 21.061], [2.136, 9.509, 20.579], [0.516, 10.04, 16.034], [4.863, 9.501, 20.787], [7.55, 4.052, 15.797], [6.078, 4.295, 18.972], [2.088, 4.249, 22.535], [8.64, 2.494, 22.178], [-0.397, 5.995, 20.778], [1.167, 5.56, 16.562], [7.342, 7.749, 22.552], [5.973, 4.249, 21.078], [9.784, 4.245, 22.596], [8.848, 4.447, 14.408], [2.135, 2.496, 20.578], [8.582, 9.649, 10.83], [2.088, 7.75, 22.529], [1.006, 2.567, 16.689], [-0.388, 1.022, 17.018], [8.571, 8.267, 17.794], [8.637, 5.994, 22.177], [8.608, 0.591, 18.189], [7.342, 4.247, 22.552], [7.392, 9.506, 20.596], [0.088, 3.715, 15.179], [9.789, 0.745, 22.599], [0.714, 7.266, 18.612], [5.977, 0.749, 21.081], [6.047, 9.688, 16.892], [4.862, 2.498, 20.788], [5.972, 7.749, 21.078], [0.833, 2.626, 13.864], [-0.327, 6.045, 12.957], [6.081, 2.528, 16.599], [1.09, 4.024, 12.604], [8.59, 2.18, 19.262], [6.861, 2.603, 11.768], [2.1, 7.716, 15.125], [5.932, 5.839, 16.508], [2.495, 9.278, 17.292], [4.509, 4.227, 12.433], [1.744, 9.613, 13.25], [10.012, 7.145, 10.609], [8.9, 9.889, 14.111], [1.698, 1.03, 13.48]]}, "run_times": ["melt and quench of 2 cells with the learned potential PET-MAD, 64 runs (157 atoms): 3,296 to 5,521 s each on 4 vCPUs (AMD EPYC, Intel Xeon).", "r²SCAN relaxation, 126 runs (157 atoms): 100 to 691 s each on 16 vCPUs (AMD EPYC, Intel Xeon).", "HSE06 single point, 4 runs (157 atoms): 333 to 671 s each on 16 vCPUs (AMD EPYC, Intel Xeon)."]}